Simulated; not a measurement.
{"formula": "Mg4AlB10", "space_group": "P6/mmm", "property": "electric field gradients and quadrupole couplings", "method": {"name": "r²SCAN", "program": "dft", "known_error": "In our tests on 74 crystals, 83 quadrupole couplings of various elements lay typically 10% from the measured ones, and within 25% four times in five, though small ones can be far off."}, "notes": ["The gradients are for atoms at rest. Vzz is the tensor's principal value of largest size. A coupling is the size of eQVzz/h, for the isotope's tabulated quadrupole moment Q (Stone, IAEA, INDC(NDS)-0833, 2021). A site's number counts its element's sites in the structure's order."], "caution": "Some of these results are doubtful; see the notes after them.", "structure": {"cell": {"a": 3.052, "c": 17.272}, "sites": [["Mg", "2e", 0, 0, 0.1965], ["Mg", "2e", 0, 0, 0.3985], ["Al", "1a", 0, 0, 0], ["B", "2d", "1/3", "2/3", 0.5], ["B", "4h", "1/3", "2/3", 0.091], ["B", "4h", "1/3", "2/3", 0.2964]], "relaxed_in": "r²SCAN", "starting_structure": "a calculated one from the Materials Project"}, "values": {"sites": {"Mg1": {"Vzz_1e21_V_per_m2": -0.21, "asymmetry": 0.0, "isotope": "25Mg", "quadrupole_coupling_size_MHz": 1.01, "highest_NQR_line_MHz": 0.303}, "Mg2": {"Vzz_1e21_V_per_m2": -0.31, "asymmetry": 0.0, "isotope": "25Mg", "quadrupole_coupling_size_MHz": 1.49, "highest_NQR_line_MHz": 0.448}, "Al": {"Vzz_1e21_V_per_m2": 0.15, "asymmetry": 0.0, "Vzz_axis": "along c", "isotope": "27Al", "quadrupole_coupling_size_MHz": 0.53, "highest_NQR_line_MHz": 0.159}, "B1": {"Vzz_1e21_V_per_m2": 1.63, "asymmetry": 0.0, "isotope": "11B", "quadrupole_coupling_size_MHz": 1.6, "highest_NQR_line_MHz": 0.802}, "B2": {"Vzz_1e21_V_per_m2": 1.32, "asymmetry": 0.0, "isotope": "11B", "quadrupole_coupling_size_MHz": 1.3, "highest_NQR_line_MHz": 0.648}, "B3": {"Vzz_1e21_V_per_m2": 1.69, "asymmetry": 0.0, "isotope": "11B", "quadrupole_coupling_size_MHz": 1.66, "highest_NQR_line_MHz": 0.828}}}, "ground_state": {"method": "r²SCAN", "program": "dft", "energy_above_hull_meV_per_atom": 0, "magnetic_order": "none"}, "notes_on_the_results": {"notes": ["At Al, a coarser mesh of k-points changes the gradient by 26%.", "By Löwdin's projections, Al's p orbital along the axis of Vzz holds 0.44 electrons, and the two across it 0.49 each on average. These counts move charge from anions to cations, so they compare only between sites with like neighbours, and to about 0.03 electron. In our tests an imbalance of under 0.2 electron followed the gradient poorly.", "At Mg1, Mg2, B1, B2 and B3, a coarser mesh of k-points may change the gradient by up to a quarter, or by 0.04 × 10²¹ V/m² where it is small."]}, "run_times": {"this_property": ["r²SCAN single point with electric field gradients (15 atoms, 1,764 k-points): 7 s on 16 vCPUs (AMD EPYC).", "r²SCAN single point with electric field gradients (15 atoms, 768 k-points): 9 s on 4 vCPUs (AMD EPYC).", "r²SCAN single point (15 atoms, 768 k-points): 12 s on 4 vCPUs (AMD EPYC).", "Together these used 3.3 vCPU-minutes."]}}